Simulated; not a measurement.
{"formula": "LaRhS3", "space_group": "Pnma", "property": "refractive index and optical absorption", "method": {"name": "r²SCAN by independent particles, moved to HSE06's gap, without excitons, local fields, phonons or spin–orbit coupling", "program": "dft", "known_error": "In our tests on 54 crystals with direct gaps over 1.2 eV, it missed the refractive index measured below the gap by 3% on average, while Abbe numbers were about a quarter too high, and absorption near the edge was often only half the measured."}, "notes": ["r²SCAN misplaces the f levels of La, so the transitions from or to them are unreliable.", "The onsets share the error of HSE06's gap. In our tests on 13 compounds of Ru, Rh or Os without moments, to which it gave under 2.3 eV, HSE06's gap was always wider than the measured one, by 0.35 eV on average."], "structure": {"cell": {"a": 7.827, "b": 3.829, "c": 13.073}, "sites": [["La", "4c", 0.0987, 0.25, 0.1708], ["Rh", "4c", 0.3307, 0.25, 0.9498], ["S", "4c", -0.002, 0.25, 0.4006], ["S", "4c", 0.1849, 0.25, 0.7879], ["S", "4c", 0.3395, 0.25, 0.5013]], "relaxed_in": "r²SCAN", "starting_structure": "a calculated one from the Alexandria database"}, "values": {"refractive_index_at_long_wavelengths": 3.46, "electronic_permittivity": 12.0, "refractive_index_at_589_nm": 4.2, "refractive_index_at_589_nm_by_polarisation": {"along a": 4.08, "along b": 4.64, "along c": 3.87}, "birefringence_at_long_wavelengths": 0.483, "birefringence_at_589_nm": 0.779, "abbe_number": null, "onset_of_direct_absorption_at_1_per_μm_eV": 1.62, "onset_above_band_gap_eV": 0.34, "onset_of_direct_absorption_at_10_per_μm_eV": 1.82, "direct_absorption_at_589_nm_per_μm": 35, "efficiency_of_an_ideal_solar_cell_0.5_μm_thick_by_direct_absorption_percent": 25.1}, "ground_state": {"method": "r²SCAN", "program": "dft", "energy_above_hull_meV_per_atom": 8, "magnetic_order": "none"}, "notes_on_the_results": {"notes": ["Every transition is moved up by 0.34 eV, which makes the least direct gap 1.28 eV, as in HSE06. That is also its band gap.", "The transition across r²SCAN's least direct gap, at Γ, is forbidden or nearly so: its Kane energy 2|p|²/m is under 0.01 eV. The first transition at that point whose mean Kane energy is 1 eV or more lies 0.77 eV higher.", "Direct absorption that is under 1 per μm, but can still matter in a thick piece, begins at the least direct gap of 1.28 eV.", "Some polarisation reaches 1 per μm at 1.55 eV, and at 1.67 eV all of them do, a spread of 0.12 eV. By axis, it is first reached at 1.55 eV along a, 1.67 eV along b and 1.56 eV along c.", "Up to 8 eV, the mean ε₂, smoothed, has peaks of 13 at 2.2 eV and 8.5 at 5.8 eV.", "Light of 589 nm lies above the direct gap, so the index there is the real part of a complex one, which we haven't tested and which can change fast with the wavelength. The mean index doesn't rise from 656 nm to 486, where it is 4.59 and 3.60, so it has no Abbe number.", "Sunlight (AM1.5G) offers 36.5 mA/cm² above the band gap of 1.28 eV, of which a film 500 nm thick on a mirror, with no reflection at its front, absorbs 28.1. With only the radiative loss of a perfect absorber with that gap, a film's efficiency would be 25.1%.", "The remaining notes are on the crystal's structure and ground state.", "At its size, the gap in r²SCAN is typically 20 to 40% too narrow, by our tests, and can be under half the real one."]}, "run_times": {"this_property": ["HSE06 single point with band energies (20 atoms, 42 k-points, bands at 6 k-points): 59 s on 16 vCPUs (AMD EPYC).", "HSE06 single point (20 atoms, 42 k-points): 6.7 min on 16 vCPUs (AMD EPYC).", "r²SCAN single point with independent-particle optics, 2 runs (20 atoms, 84 k-points): 27 s (1 k-point for the optics, 96 empty bands) and 9.0 min (144 empty bands) on 4 vCPUs (AMD EPYC).", "Together these used 2.7 vCPU-hours."]}}